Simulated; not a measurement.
{"property": "formation energy and charge levels of a defect in a 2D semiconductor or insulator", "host": "monolayer MoS₂ (2H) under 2% biaxial tension", "formula": "MoS2", "defect": "an adatom of F", "symbol": "F_ad", "series": ["Adatoms on monolayer MoS₂ under 2% biaxial tension, with what is put in changing", "F_ad in monolayer MoS₂, with the biaxial strain changing"], "method": "Plane-wave PAW DFT in our DFT code, on a free-standing monolayer that repeats only in its plane, with no symmetry and no vibrations. r²SCAN+rVV10 made 84 rough relaxations in a cell of 48 sites at one k-point, from different sites, remade bonds, random moves and net spins, and from the lowest neutral shapes among 120 relaxations in the learned potential PET-MAD and in another. r²SCAN+rVV10 relaxed the lowest few at each charge in the main cell of 108 sites at Γ, and HSE06, which has no dispersion here, relaxed the lowest few of those, and each charge's shape at the next. r²SCAN+rVV10 also tried HSE06's lowest. rev-vdW-DF2 relaxed only r²SCAN+rVV10's lowest, or failing that HSE06's. Each of these three functionals has its own lattice, which is strained and held. Forces were brought under 0.025 eV/Å. The charges from −2 to +2 were tried. The screened hybrid is a single point on HSE06's structure. It is r²SCAN with a share of exact exchange that follows the sheet's calculated screening, from 6% at short range to 100% at long range. Spin–orbit coupling is only in the values that name it, which are single points with any moment along the normal. Each listed charge's lowest state in the main cell was tested by our DFT code's search for lower electronic states. A charged cell is corrected to a lone defect by our own form of the dielectric-slab correction (after Komsa and others, Phys. Rev. X 4, 031044), with r²SCAN+rVV10's static polarisabilities and the far atoms' potentials.", "lab_check_and_known_error": "This kind missed its lab check for levels, sites and ionisation energies, and passed it for the type of doping. The levels were measured by tunnelling in Mo and W dichalcogenides on substrates, while these sheets are free, and are themselves uncertain by 0.1 to 0.35 eV. With spin–orbit shifts added, HSE06's one-electron levels missed 21 measured depths by 0.30 eV on average (14% of the gap, against a mark of 10%), mostly by being shallower, and ordered 87% of clearly different pairs rightly. Its charge transition levels missed 12 by 0.29 eV (15%), the screened hybrid's by 0.27 (14%), and both ordered only 55% rightly. HSE06 had the measured type of doping in 24 of 26 cases, and the site, shape or spin in 10 of 14, some of them measured on thicker crystals, and two hosts' ionisation energies missed by 3% on average. Before doubtful measurements were set aside those were 25 of 29, 10 of 15 and, for three hosts, 6%. No formation energy was checked against a measurement. In r²SCAN+rVV10, and mostly in Mo and W dichalcogenides, a cell about twice as large moved formation energies and levels by 0.02 eV on average (under 1% of the mean energy or gap), though a shallow carrier's can move by 0.2. In that functional VASP repeated 49 formation energies to 0.02 eV on average (0.7% of their mean size), and 99 levels to under 0.01 eV (0.3% of the gap). In 59 cases from across this kind, a search with three times the starts found an HSE06 state that was over 0.1 eV lower (4% of a typical gap) at 10 of 195 charges, by up to 0.85 eV, though at none in a Mo or W dichalcogenide.", "definitions": "A defect counts as named while its guests stay near their sites and no other atom leaves its own by most of a bond. Other defects of the same atoms, such as swaps, weren't searched in full. Charge transition levels are thermodynamic, between the lowest shapes and spins found at each charge, and include the weakly screened energy of charging a sheet in vacuum. Of the band gaps, only the screened hybrid's and G₀W₀'s have that energy too, so a level just beyond another method's edge (a negative depth) can be inside a free sheet's gap. The screened hybrid's depths can be a few tenths of an eV too large, as its gap is mostly wider than G₀W₀'s and lacks spin–orbit coupling. A substrate or a dielectric would narrow the gap, and make donors and acceptors shallower. A carrier spreads over the cell if its mean weight on the outer half of the atoms is over 60% of that on all. A charge that is only such a carrier isn't counted, and a method that doesn't hold a charge has no value for its levels. A defect that is positive at mid-gap acts as a donor, and one that is negative as an acceptor, while a neutral one may still be a deep trap. There two charges are given where a level lies within 0.1 eV, and a neutral defect's spread carrier counts as given up. The screening length is 2π times the in-plane polarisability. One-electron levels are Kohn–Sham eigenvalues above that method's valence band, aligned by the far atoms with no charge correction. They're among the ten bands on either side of the last filled one, less those that spread over the cell. Without spin or spin–orbit coupling each holds two electrons. HSE06's solid reservoirs have r²SCAN+rVV10's cells, which are scaled to its own minimum unless they hold layers, chains or molecules. In a limit that is rich in one of the host's elements, the monolayer sets the other's, and no further compound is considered. A method in which the monolayer is unstable against its elements has no such limits. Heights count from the bent sheet, and nearest atoms are in Å from the defect's middle, with z along the normal. Moments are Hirshfeld's. A small v is a vacancy.", "notes": ["At the charge +2, r²SCAN+rVV10 didn't hold a further hole at the defect.", "At the charge -2, r²SCAN+rVV10 didn't hold a further electron at the defect."], "host_values": {"lattice_constants_Å": {"HSE06": [3.213], "r²SCAN+rVV10": [3.236], "rev-vdW-DF2": [3.233]}, "bonds_in_HSE06_Å": {"Mo–S": [2.4]}, "band_gap_eV": {"HSE06": 1.75, "screened hybrid": 2.24, "r²SCAN+rVV10": 1.29, "rev-vdW-DF2": 1.31, "r²SCAN+rVV10 with spin–orbit coupling": 1.29}, "valence_band_from_the_vacuum_eV": {"HSE06": -6.28, "screened hybrid": -6.51, "r²SCAN+rVV10": -6.02, "rev-vdW-DF2": -6.06, "r²SCAN+rVV10 with spin–orbit coupling": -6.01}, "static_screening_length_in_r²SCAN+rVV10_Å": 43.9, "formation_energy_eV_per_formula_unit": {"HSE06": -2.88, "r²SCAN+rVV10": -2.74, "rev-vdW-DF2": -2.64}}, "formation_energy_when_neutral_eV": {"from F₂ gas": {"HSE06": -0.29, "r²SCAN+rVV10": -0.56, "rev-vdW-DF2": -0.58}}, "energy_released_as_the_free_neutral_atom_joins_the_sheet_eV": {"HSE06": 1.07, "r²SCAN+rVV10": 1.42, "rev-vdW-DF2": 1.76}, "charge_with_the_Fermi_level_at_mid_gap": {"HSE06": "+1 or 0", "screened hybrid": "0", "r²SCAN+rVV10": "0", "rev-vdW-DF2": "0"}, "charges_stable_within_the_gap": {"HSE06": [1, 0, -1], "screened hybrid": [1, 0, -1]}, "charge_transition_levels": [{"transition": "(+1/0)", "from_the_vacuum_eV": {"HSE06": -5.4, "screened hybrid": -5.52, "r²SCAN+rVV10": -5.53, "rev-vdW-DF2": -5.64, "r²SCAN+rVV10 with spin–orbit coupling": -5.53}, "above_the_valence_band_eV": {"HSE06": 0.88, "screened hybrid": 0.98, "r²SCAN+rVV10": 0.49, "rev-vdW-DF2": 0.41, "r²SCAN+rVV10 with spin–orbit coupling": 0.48}, "below_the_conduction_band_eV": {"HSE06": 0.87, "screened hybrid": 1.25, "r²SCAN+rVV10": 0.81, "rev-vdW-DF2": 0.9, "r²SCAN+rVV10 with spin–orbit coupling": 0.81}}, {"transition": "(0/-1)", "from_the_vacuum_eV": {"HSE06": -4.89, "screened hybrid": -4.96, "r²SCAN+rVV10": -4.99, "rev-vdW-DF2": -5.17, "r²SCAN+rVV10 with spin–orbit coupling": -4.99}, "above_the_valence_band_eV": {"HSE06": 1.39, "screened hybrid": 1.54, "r²SCAN+rVV10": 1.02, "rev-vdW-DF2": 0.89, "r²SCAN+rVV10 with spin–orbit coupling": 1.02}, "below_the_conduction_band_eV": {"HSE06": 0.37, "screened hybrid": 0.69, "r²SCAN+rVV10": 0.27, "rev-vdW-DF2": 0.42, "r²SCAN+rVV10 with spin–orbit coupling": 0.27}}], "agreement_of_the_methods": "HSE06, r²SCAN+rVV10 and rev-vdW-DF2 agree on the sign of the formation energy from the elements, and span 0.29 eV, or 50% of the largest. HSE06, screened hybrid, r²SCAN+rVV10 and rev-vdW-DF2 agree on its charge at mid-gap, though a level lies close to there. From the vacuum, the 4 functionals' (+1/0) levels span 0.24 eV, or 14% of HSE06's gap. From the vacuum, the 4 functionals' (0/-1) levels span 0.28 eV, or 16% of HSE06's gap.", "states": [{"charge": 1, "method": "HSE06", "net_spin_μB": 0, "structure": "One F lies 1.38 Å beyond the sheet's outer plane of atoms, in line with a site of S along the normal, with 1 S at 1.58 Å.", "Bader_charges_e": ["F -0.68"], "one_electron_levels_in_the_gap_eV": {"HSE06": [], "r²SCAN+rVV10 with spin–orbit coupling": ["1.26 (×2): empty"]}, "charge_correction_eV": 0.74, "nearest_atoms": ["F 0.00 0.00 2.90", "S 0.00 0.00 1.32", "Mo 1.67 0.97 0.01", "Mo -0.01 -1.93 0.00", "Mo -1.68 0.97 0.01", "S 1.62 -2.81 1.54", "S 3.24 0.00 1.53", "S -1.63 -2.81 1.54", "S 1.62 2.82 1.54", "S -3.25 0.00 1.54", "S -1.63 2.82 1.54"]}, {"charge": 0, "method": "HSE06", "net_spin_μB": 1, "structure": "One F lies 1.61 Å beyond the sheet's outer plane of atoms, leaning from its nearest atom, with 1 S at 1.77 Å.", "largest_moments_μB": ["Mo 0.32", "S 0.27", "F 0.24"], "Bader_charges_e": ["F -0.57"], "one_electron_levels_in_the_gap_eV": {"HSE06": ["0.27: up, filled, 45% on S, 43% on Mo, 13% on F", "1.64: down, empty, 43% on S, 42% on Mo, 15% on F"], "r²SCAN+rVV10 with spin–orbit coupling": ["0.25: filled", "1.01: empty"]}, "nearest_atoms": ["F 0.00 0.00 3.15", "S -0.62 0.36 1.53", "S 2.58 0.37 1.54", "S 0.97 -2.43 1.54", "Mo 0.96 1.30 0.03", "Mo -0.64 -1.49 0.03", "S 0.95 3.17 1.55", "S -2.27 -2.41 1.55"], "next_states_found": [{"higher_by_eV": {"HSE06": 0.29}, "net_spin_μB": 1, "structure": "One F lies 1.33 Å beyond the sheet's outer plane of atoms, in line with a site of S along the normal, with 1 S at 1.59 Å."}]}, {"charge": -1, "method": "HSE06", "net_spin_μB": 0, "structure": "One F lies 1.65 Å beyond the sheet's outer plane of atoms, in a hollow, with 3 S at 2.46 Å. No covalent bond's length joins the F to the sheet.", "Bader_charges_e": ["F -0.75"], "one_electron_levels_in_the_gap_eV": {"HSE06": ["0.09: filled, 56% on Mo, 38% on S, 6% on F"], "r²SCAN+rVV10 with spin–orbit coupling": ["0.02 (×2): filled", "0.07 (×2): filled", "0.10 (×2): filled"]}, "charge_correction_eV": 0.87, "nearest_atoms": ["F 0.00 0.00 3.18", "S 1.59 0.91 1.54", "S -1.59 0.91 1.54", "S 0.00 -1.85 1.54", "Mo 0.00 1.84 0.00", "Mo 1.60 -0.93 0.00", "Mo -1.60 -0.93 0.00"]}], "lowest_neutral_shapes_of_the_search": [{"method": "r²SCAN+rVV10, roughly, in the small cell", "above_the_lowest_eV": 0.0, "net_spin_μB": 1, "structure": "One F lies 1.64 Å beyond the sheet's outer plane of atoms, leaning from its nearest atom, with 1 S at 1.81 Å."}, {"method": "r²SCAN+rVV10, roughly, in the small cell", "above_the_lowest_eV": 1.13, "net_spin_μB": 1, "structure": "One F lies 1.00 Å beyond the sheet's outer plane of atoms, in line with a site of Mo along the normal, with 1 Mo at 2.16 Å."}], "run_times": ["r²SCAN+rVV10 single point in our DFT code (48 atoms): 21 s on 4 vCPUs (Intel Xeon).", "r²SCAN+rVV10 rough relaxations of the search, up to eight in turn, in our DFT code, 16 runs (49 atoms): 101 to 2,417 s each on 4 vCPUs (AMD EPYC 9755).", "relaxations with a learned potential, and not DFT (49 atoms): 4 s on one shared H100.", "relaxations with the learned potential PET-MAD, and not DFT (49 atoms): 93 s on 16 vCPUs (Intel Xeon).", "r²SCAN+rVV10 single point in our DFT code, 5 runs (108 to 109 atoms): 31 to 117 s each on 16 vCPUs (AMD EPYC, AMD EPYC 9755, Intel Xeon).", "r²SCAN+rVV10 relaxation in our DFT code, 7 runs (109 atoms): 75 to 498 s each on 16 vCPUs (Intel Xeon 6975P-C).", "HSE06 single point in our DFT code (108 atoms): 224 s on 16 vCPUs (Intel Xeon).", "HSE06 relaxation in our DFT code, 7 runs (109 atoms): 13 to 48 s each on one H100.", "HSE06 search for a lower electronic state in our DFT code, 3 runs (109 atoms): 40 to 61 s each on one H100.", "r²SCAN+rVV10 search for a lower electronic state in our DFT code, 3 runs (109 atoms): 346 to 581 s each on 16 vCPUs (AMD EPYC 9755).", "screened hybrid single point in our DFT code (108 atoms): 23 s on one H100.", "screened hybrid single point with a search for a lower electronic state in our DFT code, 3 runs (109 atoms): 49 to 88 s each on one H100.", "rev-vdW-DF2 single point in our DFT code (108 atoms): 35 s on 16 vCPUs (AMD EPYC).", "rev-vdW-DF2 relaxation with a search for a lower electronic state in our DFT code, 3 runs (109 atoms): 94 to 316 s each on 16 vCPUs (AMD EPYC 9755, Intel Xeon 6975P-C).", "r²SCAN+rVV10 spin–orbit single point in our DFT code (108 atoms): 21 s on one H100.", "r²SCAN+rVV10 spin–orbit single point with a search for a lower electronic state in our DFT code, 3 runs (109 atoms): 20 to 36 s each on one H100."]}